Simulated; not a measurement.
{"material": "amorphous Hf₆₇La₃₃ oxynitride with 36% N", "nominal_atomic_percent": {"Hf": 26.22, "La": 12.92, "N": 21.91, "O": 38.95}, "how_its_cells_were_made": "The learned potential PET-MAD-S 1.6 cooled 6 melts of about 99 atoms (starting temperature 4300 to 4500 K) at 96 to 99 K/ps, with its pressure corrected to DFT's, to 45% of their starting temperature, and then to 300 K in a few ps. VASP, in r²SCAN+rVV10 without spin, then relaxed each glass's atoms and volume at 0 K. Springs kept the hot anions from pairing. So fast a quench leaves more disorder than a real glass has, and the composition may really crystallise or unmix.", "cell": "Number 5 of 6. One cell's values scatter about the glass's.", "atoms_in_the_cell": {"Hf": 25, "La": 13, "N": 21, "O": 38}, "structure": {"method": "A learned potential's quench, last relaxed in r²SCAN+rVV10 by our DFT code.", "cubic_cell_side_angstrom": 11.205, "positions_angstrom": {"Hf": [[4.8, 7.53, 1.86], [5.26, 8.37, 7.3], [2.31, 7.38, 7.12], [4.42, 5.8, 9.78], [3.32, 5.37, 4.78], [6.43, 5.57, 6.99], [11.03, 9.3, 9.57], [2.77, 2.25, 10.38], [6.17, 4.32, 3.92], [8.3, 2.32, 2.69], [9.17, 10.57, 4.05], [4.05, 3.27, 7.24], [0.15, 10.13, 6.02], [1.0, 4.41, 6.97], [6.68, 10.08, 1.96], [1.34, 1.74, 5.04], [1.78, 7.25, 1.57], [3.55, 4.59, 1.41], [6.77, 8.53, 10.13], [7.15, 5.48, 1.01], [8.52, 0.97, 10.92], [5.3, 1.07, 0.33], [3.64, 1.88, 2.87], [7.2, 3.42, 9.3], [1.38, 5.67, 10.09]], "La": [[8.07, 10.73, 7.71], [8.94, 3.45, 5.93], [10.57, 4.46, 1.55], [9.62, 7.92, 1.1], [3.41, 11.16, 7.77], [5.85, 0.62, 4.96], [10.91, 6.93, 4.88], [7.36, 7.52, 4.32], [11.2, 1.43, 8.68], [9.52, 6.02, 8.82], [3.03, 9.44, 10.74], [3.37, 9.35, 4.22], [0.13, 0.63, 1.62]], "N": [[5.32, 4.19, 8.64], [4.15, 7.02, 6.08], [3.89, 2.47, 0.92], [4.17, 3.76, 3.34], [1.59, 5.96, 5.69], [3.24, 6.3, 2.82], [5.64, 8.81, 3.23], [2.48, 3.43, 5.74], [5.87, 7.06, 9.02], [11.12, 0.07, 4.24], [7.46, 5.27, 5.19], [8.03, 0.09, 5.51], [2.95, 8.86, 1.94], [7.97, 4.54, 7.81], [3.96, 0.54, 10.13], [8.56, 1.67, 8.96], [2.81, 6.98, 10.86], [5.31, 0.46, 2.35], [5.12, 5.59, 0.49], [8.38, 0.33, 2.33], [1.48, 8.72, 5.78]], "O": [[2.53, 5.53, 8.24], [10.12, 10.99, 10.66], [0.07, 7.04, 2.6], [0.22, 4.3, 8.93], [5.31, 8.99, 0.4], [6.17, 9.77, 8.63], [0.56, 7.5, 8.71], [1.36, 0.46, 6.65], [5.04, 4.46, 5.81], [7.32, 7.51, 0.65], [0.53, 8.87, 0.26], [2.53, 2.35, 8.35], [6.82, 2.22, 11.01], [6.11, 6.11, 2.88], [8.9, 8.47, 9.71], [8.06, 4.74, 10.57], [3.19, 0.69, 4.55], [0.98, 1.77, 10.95], [9.56, 2.3, 0.92], [5.01, 1.61, 6.94], [4.9, 10.0, 6.13], [3.45, 8.71, 8.28], [10.36, 10.35, 7.84], [9.76, 8.96, 5.3], [7.14, 2.57, 4.38], [10.74, 6.12, 10.94], [1.58, 2.03, 2.9], [7.08, 10.7, 11.17], [7.04, 7.58, 6.66], [11.17, 2.65, 6.42], [8.87, 5.9, 2.09], [1.37, 10.5, 9.25], [9.84, 3.16, 3.56], [2.97, 4.28, 10.46], [7.05, 3.75, 2.08], [1.52, 5.03, 1.1], [8.42, 9.03, 2.83], [10.38, 5.31, 6.56]]}}, "density": {"method": "The volume that VASP's r²SCAN+rVV10 gave after the learned potential's quench.", "known_error": "It was 4% from the measured density (root mean square) in 45 oxide glasses and dense films.", "g_per_cm3": 8.46}, "thermal_conductivity": {"method": "Calculated by the harmonic theory of Allen and Feldman, in r²SCAN+rVV10 without spin, by our plane-wave PAW DFT code. That relaxed the cell's atoms again at its volume, to 0.003 eV/Å, and found its force constants by perturbation theory, at 500 eV and Γ. They were interpolated to 4×4×4 wavevectors, with the long-ranged forces of the Born charges. A mode's diffusivity sums its couplings to the others by the heat flux, and we gave that sum's delta function a Gaussian's standard deviation of 1 meV, which is four spacings of the lower half of the modes. The modes have Bose–Einstein statistics, and the structure is frozen at every temperature. Anharmonicity, the long free paths of sound waves, any electrons' heat and a film's interfaces are left out.", "known_error": "It usually reads low, and it failed its check on films. For about 55 bulk oxide glasses at room temperature, it gave a median 0.8 of the measured value, and 0.65 to 1.1 for eight in ten. About a quarter of those were measured as diffusivities, which we multiplied by our own heat capacities. For 19 oxide and nitride films the median was 0.8 too, but that range was 0.5 to 1.6, and it predicted the changes between one laboratory's films no better than assuming none. In–Zn and In–Ga–Zn oxides read 0.45 to 0.75, and no oxide of Hf or Zr could be checked. Other temperatures are nearly unchecked, and the cold values can be much lower still, as Si₃N₄'s was at 100 K.", "at_300_k_w_per_m_k": 0.74, "along_x_y_and_z_at_300_k_w_per_m_k": [0.767, 0.724, 0.729], "by_temperature_w_per_m_k": {"100 K": 0.402, "150 K": 0.531, "200 K": 0.625, "250 K": 0.693, "300 K": 0.74, "400 K": 0.798, "500 K": 0.83, "600 K": 0.849}}, "dielectric_response": {"method": "Perturbation theory in r²SCAN+rVV10 by our DFT code, on a shifted 2×2×2 mesh, with the ions' part from the harmonic modes at Γ. One soft mode can dominate that part in a cell.", "known_error": "These weren't themselves checked against measurements. In 356 oxide cells both constants were a median 2% above those of a method in VASP, whose static constant erred by about 25% against measured oxides. That one was 1.6 to 1.8 times too high for five of nine films with much La or Zr, and only 0.4 to 0.6 of the four highest measured constants, those of Nb₂O₅, SrTa₂O₆, LaLuO₃ and a bismuth borate.", "electronic_dielectric_constant": 5.36, "static_dielectric_constant": 25.5, "mean_born_charges_e": {"Hf": 4.62, "La": 4.28, "N": -3.27, "O": -2.69}}, "run_times": ["r²SCAN+rVV10 relaxation, perturbation theory with a field and Allen–Feldman sums in our DFT code (97 atoms): 998 s on 16 vCPUs (AMD EPYC)."]}